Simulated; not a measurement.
{"formula": "Cu2MgSiSe2S2", "space_group": "C2", "property": "lattice thermal conductivity", "of": {"temperature_K": 300}, "method": {"name": "the phonons' Boltzmann equation with three-phonon, four-phonon and isotope scattering, and wave-like tunnelling between branches, on forces from r²SCAN", "program": "The DFT code, phono3py 4.13 and FourPhonon 1.3, with our own scripts for the force constants", "known_error": "In our test of r²SCAN near 300 K on 44 crystals that are bonded in three dimensions, it lay typically 13% above single crystals' measured values and 50% above polycrystals', and one in ten was off by a factor of 2."}, "notes": ["Se and S are ordered here on sites with like surroundings, over which a real sample may mix them at random. The conductivity is the ordered model's. Scattering by disorder is left out, so the disordered alloy's may be several times lower, above all where it mixes unlike masses.", "The conductivity is a mean over directions, for the perfect lattice as it is at 0 K, whether or not that survives to this temperature.", "The force constants were fitted to the forces in 178 randomly displaced supercells, with Born charges found by perturbation theory with r²SCAN.", "The strongest bonds set the cubic forces' share, which says little of a loosely held atom.", "The carriers' medians are weighted by the heat that each mode carries, and that of the free path needn't be the product of the other two. These medians follow whichever modes still carry the heat, so more scattering can raise them.", "Branches are counted from the lowest at each wavevector.", "The phonons' mesh has 1,210 wavevectors, and a listed mode's share of the heat is that of all its equivalent wavevectors together. The modes nearest Γ also stand for the longer waves that the mesh misses, so their shares, and those of the lowest frequencies, depend on the mesh.", "Tunnelling between branches is in the conductivity, and is left out of the shares of the heat and of the medians.", "The grains' walls are taken to scatter every phonon. The values by axis within one grain have the bulk crystal's tunnelling.", "Wavevectors q are in the reciprocal axes of the conventional cell.", "The remaining notes are on the crystal's structure and ground state.", "r²SCAN puts Cu's and Ag's filled d levels too high, so such a compound's gap is typically 0.6 to 1.1 eV too narrow, and can close."], "values": {"conductivity_W_per_m_K": 4.5, "conductivity_by_axis_W_per_m_K": {"a": 4.5, "b": 4.5, "c": 4.8}, "principal_conductivities_W_per_m_K": [4.1, 4.5, 4.9], "isotopically_pure_conductivity_W_per_m_K": 4.6, "conductivity_in_100_nm_grains_W_per_m_K": 2.0, "conductivity_by_axis_within_one_100_nm_grain_W_per_m_K": {"a": 2.0, "b": 2.1, "c": 2.2}, "frequency_below_which_heat_is_carried_in_100_nm_grains_cm-1": {"50%": 45, "90%": 107}, "percent_of_heat_by_the_lowest_three_branches_in_100_nm_grains": 82, "lattice_thermal_diffusivity_mm2_per_s": 2.5, "isochoric_heat_capacity_MJ_per_m3_K": 1.84, "heat_carriers": {"median_free_path_nm": 130, "median_speed_km_per_s": 2.6, "median_lifetime_ps": 46, "percent_of_heat_capacity_that_carries_half_the_heat": 0.28}, "frequency_below_which_heat_is_carried_cm-1": {"50%": 31, "90%": 63}, "percent_of_heat_by_frequency_cm-1": {"0 to 20": 25, "20 to 30": 21, "30 to 40": 17, "40 to 50": 17, "50 to 60": 9, "60 to 70": 3, "70 to 80": 1, "80 to 90": 1, "90 to 100": 1, "over 100": 5}, "percent_of_heat_by_branch": {"1": 39, "2": 33, "3": 20, "4": 1, "5": 1, "6": 1, "7 to 24": 5}, "modes_that_carry_the_most_heat": [{"branch": 1, "at": "q = (0, 0, 1/11)", "equivalent_wavevectors": 2, "frequency_cm-1": 15, "speed_km_per_s": 2.9, "lifetime_ps": 250, "percent_of_heat": 3.7}, {"branch": 1, "at": "q = (0, 1/11, 0)", "equivalent_wavevectors": 2, "frequency_cm-1": 15, "speed_km_per_s": 2.9, "lifetime_ps": 230, "percent_of_heat": 3.2}, {"branch": 2, "at": "q = (1/5, 1/11, −1/11)", "equivalent_wavevectors": 4, "frequency_cm-1": 22, "speed_km_per_s": 2.9, "lifetime_ps": 120, "percent_of_heat": 3.0}, {"branch": 1, "at": "q = (1/5, 0, 0)", "equivalent_wavevectors": 2, "frequency_cm-1": 17, "speed_km_per_s": 2.7, "lifetime_ps": 220, "percent_of_heat": 3.0}, {"branch": 1, "at": "q = (1/5, 0, −1/11)", "equivalent_wavevectors": 2, "frequency_cm-1": 14, "speed_km_per_s": 2.4, "lifetime_ps": 280, "percent_of_heat": 2.8}, {"branch": 2, "at": "q = (0, 1/11, 1/11)", "equivalent_wavevectors": 4, "frequency_cm-1": 23, "speed_km_per_s": 3.1, "lifetime_ps": 96, "percent_of_heat": 2.7}, {"branch": 2, "at": "q = (0, 1/11, 0)", "equivalent_wavevectors": 2, "frequency_cm-1": 17, "speed_km_per_s": 2.9, "lifetime_ps": 200, "percent_of_heat": 2.7}, {"branch": 3, "at": "q = (0, 1/11, 0)", "equivalent_wavevectors": 2, "frequency_cm-1": 27, "speed_km_per_s": 4.8, "lifetime_ps": 70, "percent_of_heat": 2.6}], "heat_capacity_weighted_anharmonic_linewidth_percent_of_frequency": 2.8, "cubic_forces_at_classical_thermal_displacements_percent_of_harmonic": 20, "four_phonon_percent_of_heat_carrying_phonons_scattering": 12, "tunnelling_percent_of_conductivity": 2}, "structure": {"cell": {"a": 11.84, "b": 5.529, "c": 5.541, "beta": 117.09}, "sites": [["Cu", "4c", 0.2504, 0, 0.2787], ["Mg", "2a", 0, 0.5118, 0], ["Si", "2b", 0, 0.9853, 0.5], ["Se", "4c", 0.1303, 0.2221, 0.8578], ["S", "4c", 0.1239, 0.7693, 0.3985]], "relaxed_in": "r²SCAN", "starting_structure": "a calculated one from the Open Quantum Materials Database"}, "ground_state": {"method": "r²SCAN", "program": "dft", "energy_above_hull_meV_per_atom": 22, "magnetic_order": "none"}, "notes_on_the_results": {"notes": ["The direction of the lowest principal value lies 21° from the normal to b and c.", "The conductivity would be 14% higher without four-phonon scattering, and unchanged in the relaxation-time approximation.", "Our own correction for the longest sound waves, which phono3py's mesh samples poorly, gives 19% of the conductivity.", "Tunnelling isn't calculated again for the mean values without four-phonon scattering, with one isotope of each element and in grains, but is held at 0.11 W/(m K).", "By the fitted force constants, the lowest optical mode at Γ is 73 cm⁻¹, with 43% of its kinetic energy on Cu, 36% on Se and 11% on Mg; and the lowest mode of the waves that double the cell, at q = (1/2, 1/2, 1/2), is 52 cm⁻¹, with 64% of its kinetic energy on Cu and 28% on Se.", "A separate calculation of its harmonic spectrum, by frozen waves, found no imaginary mode at its own wavevectors."]}, "run_times": {"this_property": ["Drawing of randomly displaced supercells: 1 s on 4 vCPUs (Intel Xeon).", "r²SCAN single point, 76 runs: from 10 s (40 atoms, 9 k-points) to 28 s (40 atoms, 24 k-points) on 16 vCPUs (AMD EPYC), summing to 19 min.", "r²SCAN single point, 106 runs: from 18 s (24 atoms, 12 k-points) to 52 s (40 atoms, 2×2×2 k-mesh) on 4 vCPUs (AMD EPYC), summing to 56 min.", "r²SCAN DFPT permittivity and Born charges with their ground state (8 atoms, 96 k-points, further k-points of its own for the field's response): 36 s on 16 vCPUs (AMD EPYC).", "phono3py and FourPhonon, phonon Boltzmann transport with three-phonon scattering and randomly sampled four-phonon processes, after a fit of force constants to given forces (8 atoms, 1,210 three-phonon q-points): 5.1 min on 16 vCPUs (AMD EPYC).", "Together these used 10 vCPU-hours."]}}